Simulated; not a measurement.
{"material": "amorphous SiO₂/largely crystalline HfO₂ with an oxide layer of 50% Cs and 50% Gd", "family": "dipole layers between amorphous silica and largely crystalline hafnia", "design": {"dopant": "Gd", "codopant": "Cs", "share": 50}, "added_cations_1e14_per_cm2": {"Cs": 3.63, "Gd": 3.63}, "method": "Learned potentials made this structure. NEP89 quenched the two films, and PET-MAD relaxed them, and then, with every mass set to 25 u, melted the middle of the stack at 5000 K, held it at 3200 K for 4.5 ps, cooled it to 1400 K in 9 ps and then to 100 K, and relaxed it. r²SCAN in VASP at 420 eV (PAW, Γ point, dipole correction) then relaxed it for up to 12 steps, towards 0.12 eV/Å. Atoms tagged 0 stayed where the potentials put them, and those tagged 2 moved as one body. A threshold shift is the vacuum step of a blank, which is the same stack with a layer of HfO₂, less this stack's. The learned potential is poor for open 4f shells, so it melted Y in place of Gd, and only the DFT relaxation tells the two apart. There Gd is trivalent, with its 4f electrons held in the core, so their levels are left out of the gap. Our DFT code has no PAW file of Eu, Gd or Yb with 4f in the core, so VASP calculated these cells. The undoped ones are our DFT code's.", "check_against_measurements": "This method missed its check: for six elements, differences between mean shifts were 0.32 V off, where 0.25 was allowed and predicting no change gives 0.44. That supports a large change's direction, and not its size. The other quantities are unchecked. No measured shift was compared for Cs. Measured with Gd alone, in other stacks: about −0.35 V from a cap of unknown dose, though +0.11 V without the gate's silicon overlayer (Caraveo-Frescas et al., Applied Physics Letters, 2012).", "limits": "There is no silicon channel, gate metal or fixed charge, and the layer was put at the interface by hand. The potentials have no explicit long-range electrostatics. PET-MAD's energies favour large dipoles more than r²SCAN's do, so it probably exaggerates differences between layers. The slab's free faces can set its gap. The melt's height is fixed by an assumed volume for each oxide, which the added thickness mostly repeats.", "note": "This is one small glass. Its step scatters from glass to glass by 0.6 to 1.2 V, depending on the layer, so only the mean of many is a prediction. A state's shares are of its weight inside VASP's PAW spheres, and another division would give other shares.", "zero_of_the_shifts": "The blank only adds HfO₂ to HfO₂, which should shift nothing, yet its vacuum step lies 0.26 ± 0.05 V from that of the stack with no layer, for an unknown cause. So the zero of these shifts is unsure by about that much, and those from the blank were mostly more negative than the measured ones.", "threshold_shift_of_all_cells_V": {"mean": -1.103, "standard_error": 0.09, "cells": 126, "mean_from_the_stack_with_no_layer": -0.842}, "r2SCAN": {"vacuum_step_hafnia_less_silica_eV": -1.539, "slab_gap_eV": 3.67, "highest_filled_state_shares": {"O": 0.87, "Si": 0.0, "Hf": 0.1, "Cs": 0.0, "Gd": 0.03}, "lowest_empty_state_shares": {"O": 0.15, "Si": 0.0, "Hf": 0.85, "Cs": 0.0, "Gd": 0.0}, "threshold_shift_V": -0.389, "largest_force_left_eV_per_angstrom": 0.096, "dopants": {"Cs": {"effective_coordination_number": 7.35, "oxygen_bond_angstrom": 3.115, "share_of_its_oxygens_on_Si": 0.6, "share_of_its_oxygens_on_Hf": 0.56}, "Gd": {"effective_coordination_number": 4.78, "oxygen_bond_angstrom": 2.252, "share_of_its_oxygens_on_Si": 0.52, "share_of_its_oxygens_on_Hf": 0.48}}, "Si_O_Si_bridges": 41, "oxygens_on_one_Si": 14, "O_O_bonds": 0}, "structure_from_the_learned_potentials": {"cell_angstrom": [10.5, 10.5, 29.0], "elements": "O O O O Si O O Si Si Si O O Si O O O O Si Si O O O O O Si Si O Si O O O O O Si Si Si O Si Si Si Si O O O O O O Si O O O O O O O O O O Si Si Si O O Si O O Si O O O Si O O O O O Hf O O Hf O O O O Hf O O O O O O O Hf O Hf O Hf O O Hf O O Hf Hf Hf Hf O Hf Hf O O Hf O O Hf O O O O O O Hf Hf O Hf O O O O O Hf Hf Hf O O Hf O Hf O O Hf O O O Cs O Gd Gd O Cs O O Gd Cs O Gd O Cs O O", "tags": "1011010000011000100100010110010101111111100011011001010111101110100100012111122221221221111122111222111211122112121221212111211212122222122112221111111111111111", "positions_angstrom": [[0.495, 8.089, 9.576], [8.428, 9.501, 7.155], [1.09, 2.618, 9.409], [0.643, 7.747, 13.24], [6.46, 1.243, 5.678], [6.655, 8.81, 14.225], [7.334, 5.438, 5.396], [0.918, 10.482, 6.193], [5.293, 10.36, 7.923], [8.407, 6.592, 5.854], [3.147, 2.494, 5.762], [8.528, 7.652, 12.636], [6.766, 9.778, 10.203], [2.041, 4.934, 5.732], [6.105, 4.55, 7.645], [6.341, 0.931, 7.271], [5.331, 10.169, 9.534], [0.314, 2.493, 8.005], [7.405, 8.448, 7.85], [7.185, 1.088, 16.094], [0.814, 1.424, 6.915], [8.409, 8.034, 5.023], [5.873, 8.886, 7.462], [5.051, 5.32, 9.76], [0.693, 5.272, 6.599], [4.244, 2.701, 11.04], [8.245, 4.3, 12.079], [3.574, 0.929, 5.807], [9.287, 2.164, 8.398], [4.896, 2.719, 9.533], [3.861, 0.274, 7.282], [2.78, 3.503, 11.049], [2.281, 0.068, 5.295], [0.866, 9.533, 9.039], [2.184, 8.278, 13.394], [9.651, 7.867, 13.891], [2.274, 8.877, 14.948], [0.723, 6.474, 9.414], [9.094, 1.213, 9.726], [3.338, 9.095, 16.189], [2.547, 0.192, 11.263], [7.872, 6.982, 7.346], [10.147, 10.115, 5.244], [5.003, 0.852, 5.009], [4.96, 3.614, 12.119], [2.234, 10.084, 9.79], [0.218, 3.897, 7.264], [9.305, 3.138, 12.333], [3.918, 1.112, 11.369], [9.927, 5.966, 5.828], [1.153, 6.205, 7.827], [6.727, 9.502, 11.759], [7.592, 0.254, 5.018], [1.422, 1.315, 11.649], [3.555, 4.084, 7.772], [7.645, 0.548, 9.784], [3.153, 7.048, 13.116], [9.21, 2.531, 13.86], [1.312, 2.81, 10.999], [6.264, 4.364, 6.014], [6.907, 8.203, 12.793], [10.207, 0.055, 9.549], [1.977, 6.087, 10.334], [4.898, 4.13, 8.686], [9.783, 5.864, 9.841], [6.743, 2.852, 5.564], [3.355, 4.049, 6.147], [0.353, 3.642, 11.996], [0.94, 9.397, 7.397], [4.732, 4.597, 5.458], [8.635, 9.6, 5.546], [7.435, 8.436, 9.489], [4.664, 9.4, 22.176], [9.945, 1.122, 16.609], [0.884, 0.112, 19.48], [8.718, 4.192, 20.338], [8.686, 2.58, 15.847], [7.433, 0.654, 23.936], [2.135, 9.399, 21.97], [0.893, 2.401, 23.558], [7.433, 7.657, 23.947], [9.876, 4.155, 16.621], [7.433, 4.15, 23.942], [4.99, 4.155, 23.984], [5.39, 1.117, 17.038], [4.989, 7.649, 23.987], [4.668, 2.403, 22.171], [8.842, 5.91, 18.356], [7.161, 7.486, 16.528], [3.111, 2.407, 18.085], [8.317, 0.674, 20.234], [6.412, 5.553, 17.823], [6.138, 2.401, 23.565], [9.911, 9.4, 22.179], [2.625, 5.87, 19.791], [4.102, 0.003, 15.96], [7.275, 2.572, 19.912], [4.991, 0.653, 23.987], [7.384, 5.91, 21.987], [6.136, 9.4, 23.568], [0.382, 2.557, 19.273], [3.133, 7.732, 20.328], [9.738, 0.827, 18.539], [0.888, 5.901, 23.561], [2.27, 2.216, 19.759], [2.467, 9.513, 19.665], [8.778, 9.571, 18.214], [3.55, 7.651, 22.456], [6.132, 5.902, 23.568], [3.273, 4.022, 20.277], [7.499, 4.168, 15.602], [8.797, 7.653, 22.469], [3.448, 0.594, 20.298], [7.383, 9.402, 21.983], [7.371, 5.915, 19.808], [4.667, 5.903, 22.168], [10.245, 4.155, 23.989], [5.77, 1.841, 18.89], [2.186, 7.654, 23.934], [5.059, 2.874, 16.367], [9.913, 5.905, 22.175], [9.964, 4.229, 18.635], [7.444, 9.213, 19.695], [4.276, 7.794, 16.174], [3.553, 4.152, 22.453], [6.166, 4.244, 20.036], [3.862, 6.003, 18.268], [2.14, 2.404, 21.97], [6.122, 7.532, 19.678], [2.186, 4.148, 23.927], [5.506, 7.42, 17.703], [3.555, 0.651, 22.453], [8.801, 4.153, 22.468], [10.246, 0.653, 23.987], [9.916, 2.405, 22.175], [0.891, 9.399, 23.56], [1.031, 5.429, 18.842], [8.803, 0.652, 22.465], [2.186, 0.649, 23.924], [8.539, 7.663, 20.374], [8.236, 5.774, 16.429], [2.137, 5.908, 21.974], [10.244, 7.649, 23.991], [7.388, 2.407, 21.981], [5.242, 5.301, 14.488], [9.17, 1.969, 11.164], [7.918, 9.465, 16.01], [4.8, 3.939, 18.257], [9.484, 9.29, 14.584], [6.228, 1.358, 13.363], [8.461, 2.586, 18.244], [9.384, 6.68, 15.001], [7.949, 6.017, 10.899], [1.71, 5.842, 15.828], [2.682, 9.156, 17.708], [3.736, 5.747, 11.393], [6.158, 6.95, 12.086], [1.681, 1.439, 14.782], [2.523, 9.564, 12.417], [6.073, 9.5, 18.049]]}, "structure_after_r2SCAN": {"cell_angstrom": [10.5, 10.5, 29.0], "elements": "O O O O Si O O Si Si Si O O Si O O O O Si Si O O O O O Si Si O Si O O O O O Si Si Si O Si Si Si Si O O O O O O Si O O O O O O O O O O Si Si Si O O Si O O Si O O O Si O O O O O Hf O O Hf O O O O Hf O O O O O O O Hf O Hf O Hf O O Hf O O Hf Hf Hf Hf O Hf Hf O O Hf O O Hf O O O O O O Hf Hf O Hf O O O O O Hf Hf Hf O O Hf O Hf O O Hf O O O Cs O Gd Gd O Cs O O Gd Cs O Gd O Cs O O", "tags": "1011010000011000100100010110010101111111100011011001010111101110100100012111122221221221111122111222111211122112121221212111211212122222122112221111111111111111", "positions_angstrom": [[0.499, 8.062, 9.582], [8.428, 9.501, 7.155], [1.13, 2.596, 9.384], [0.783, 7.642, 13.085], [6.46, 1.243, 5.678], [6.808, 8.663, 14.172], [7.334, 5.438, 5.396], [0.918, 10.482, 6.193], [5.293, 10.36, 7.923], [8.407, 6.592, 5.854], [3.147, 2.494, 5.762], [8.613, 7.559, 12.481], [6.774, 9.766, 10.195], [2.041, 4.934, 5.732], [6.105, 4.55, 7.645], [6.341, 0.931, 7.271], [5.332, 10.156, 9.535], [0.314, 2.493, 8.005], [7.405, 8.448, 7.85], [7.362, 0.997, 16.012], [0.814, 1.424, 6.915], [8.409, 8.034, 5.023], [5.873, 8.886, 7.462], [5.143, 5.307, 9.762], [0.693, 5.272, 6.599], [4.278, 2.656, 11.022], [8.263, 4.239, 12.032], [3.574, 0.929, 5.807], [9.287, 2.164, 8.398], [4.916, 2.711, 9.511], [3.861, 0.274, 7.282], [2.819, 3.463, 11.033], [2.281, 0.068, 5.295], [0.868, 9.497, 9.036], [2.285, 8.228, 13.334], [9.772, 7.766, 13.692], [2.387, 8.75, 14.912], [0.71, 6.444, 9.412], [9.104, 1.184, 9.705], [3.553, 8.935, 16.064], [2.578, 0.162, 11.236], [7.872, 6.982, 7.346], [10.147, 10.115, 5.244], [5.003, 0.852, 5.009], [5.006, 3.553, 12.103], [2.248, 10.04, 9.774], [0.218, 3.897, 7.264], [9.352, 3.101, 12.289], [3.951, 1.072, 11.339], [9.927, 5.966, 5.828], [1.153, 6.205, 7.827], [6.756, 9.456, 11.744], [7.592, 0.254, 5.018], [1.453, 1.283, 11.622], [3.555, 4.084, 7.772], [7.642, 0.54, 9.781], [3.308, 7.037, 13.088], [9.316, 2.444, 13.785], [1.346, 2.781, 10.97], [6.264, 4.364, 6.014], [7.013, 8.12, 12.708], [10.21, 0.024, 9.524], [1.968, 6.033, 10.325], [4.898, 4.13, 8.686], [9.768, 5.806, 9.779], [6.743, 2.852, 5.564], [3.355, 4.049, 6.147], [0.39, 3.63, 11.952], [0.94, 9.397, 7.397], [4.732, 4.597, 5.458], [8.635, 9.6, 5.546], [7.442, 8.43, 9.478], [5.022, 9.198, 21.972], [10.182, 0.953, 16.431], [1.259, 0.047, 19.349], [9.099, 4.009, 20.151], [8.866, 2.432, 15.767], [7.791, 0.452, 23.732], [2.493, 9.197, 21.766], [1.251, 2.199, 23.354], [7.79, 7.455, 23.744], [10.126, 4.021, 16.436], [7.79, 3.948, 23.738], [5.347, 3.953, 23.78], [5.497, 0.994, 16.933], [5.347, 7.447, 23.783], [5.026, 2.201, 21.967], [9.153, 5.759, 18.176], [7.422, 7.36, 16.435], [3.612, 1.892, 17.96], [8.706, 0.509, 20.071], [6.713, 5.43, 17.702], [6.496, 2.199, 23.361], [10.269, 9.198, 21.975], [2.924, 5.684, 19.605], [4.32, -0.171, 15.788], [7.642, 2.397, 19.738], [5.349, 0.451, 23.783], [7.742, 5.708, 21.783], [6.494, 9.198, 23.364], [0.818, 2.439, 18.888], [3.473, 7.532, 20.149], [10.084, 0.684, 18.358], [1.245, 5.699, 23.357], [2.611, 1.963, 19.563], [2.769, 9.321, 19.55], [9.102, 9.434, 18.071], [3.908, 7.449, 22.252], [6.49, 5.7, 23.364], [3.57, 3.81, 20.03], [7.7, 4.024, 15.551], [9.155, 7.451, 22.265], [3.807, 0.355, 20.15], [7.74, 9.2, 21.779], [7.708, 5.754, 19.624], [5.025, 5.701, 21.964], [10.603, 3.953, 23.785], [6.176, 1.684, 18.712], [2.544, 7.452, 23.73], [5.247, 2.73, 16.172], [10.271, 5.703, 21.971], [10.289, 4.096, 18.427], [7.787, 9.043, 19.524], [4.514, 7.647, 16.055], [3.911, 3.95, 22.249], [6.547, 4.066, 19.878], [4.163, 5.842, 18.109], [2.497, 2.202, 21.766], [6.479, 7.363, 19.526], [2.544, 3.946, 23.723], [5.781, 7.301, 17.573], [3.912, 0.449, 22.249], [9.158, 3.951, 22.264], [10.604, 0.451, 23.783], [10.273, 2.203, 21.971], [1.249, 9.197, 23.356], [1.323, 5.328, 18.657], [9.161, 0.45, 22.261], [2.544, 0.447, 23.72], [8.893, 7.489, 20.188], [8.487, 5.644, 16.276], [2.494, 5.706, 21.77], [10.602, 7.447, 23.788], [7.746, 2.205, 21.777], [5.484, 5.225, 14.378], [9.218, 1.934, 11.131], [8.153, 9.383, 15.877], [5.155, 3.802, 18.104], [9.641, 9.212, 14.348], [6.353, 1.325, 13.312], [8.82, 2.424, 18.085], [9.541, 6.577, 14.812], [7.824, 5.852, 10.702], [1.915, 5.708, 15.626], [2.947, 8.998, 17.603], [3.758, 5.717, 11.383], [6.216, 6.895, 12.001], [1.952, 1.421, 14.72], [2.596, 9.545, 12.4], [6.324, 9.344, 17.956]]}, "run_times": ["melt and quench of 2 cells with the learned potential PET-MAD, 64 runs (160 atoms): 2,176 to 5,678 s each on 4 vCPUs (AMD EPYC, Intel Xeon).", "r²SCAN relaxation in VASP, 126 runs (160 atoms): 1,190 to 7,216 s each on 16 vCPUs (AMD EPYC, Intel Xeon).", "HSE06 single point in VASP, 4 runs (160 atoms): 1,273 to 1,780 s each on 16 vCPUs (AMD EPYC, Intel Xeon)."]}